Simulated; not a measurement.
{"formula": "C12H17Cl2NO4", "space_group": "P-1", "property": "orbital make-up of the electronic states", "method": {"name": "r²SCAN+rVV10, with Löwdin's projections of the states", "program": "our DFT code", "known_error": "In our tests on 61 crystals, our DFT code and VASP agreed within 0.05 eV on a centre and 1 point on a share nine times in ten, but another choice of orbitals often changes a share by 10 to 60% of itself, and typically moves a centre by 0.1 eV, or by 0.3 for an early metal's d and 0.7 for a metal's p."}, "notes": ["Our DFT code projects the states on free atoms' orbitals, made orthogonal by Löwdin's method, and our own script averages over energy, so counts and shares are approximate.", "A shell's centre is the mean energy of the middle 80% of its filled states, over all its element's atoms, and its marks are the means around their 10% and 90% points. Its count includes its share of the bonds, so a formally empty shell has one too.", "Energies are from the valence-band top, and states are counted down to −12 eV. A shell may have gaps between its marks, so its centre is a mean and needn't be a level. Weight in a distant band can pull a mark far out, and the centre too.", "The shares of the highest filled and the lowest empty state are means over any states that are degenerate with them. Those within 0.3 eV can differ, since a flatter band nearby can outweigh that state.", "The rest of the states lies in shells that aren't named, such as most elements' outer s, or in no orbital, as between the atoms."], "caution": "Some of these results are doubtful; see the notes after them.", "structure": {"cell": {"a": 7.501, "b": 9.387, "c": 10.991, "alpha": 101.77, "beta": 107.04, "gamma": 105.47}, "sites": [["C", "2i", 0.0055, 0.4173, 0.2965], ["C", "2i", 0.0342, 0.8038, 0.6127], ["C", "2i", 0.0517, 0.7787, 0.0865], ["C", "2i", 0.0933, 0.7373, 0.7141], ["C", "2i", 0.143, 0.297, 0.5121], ["C", "2i", 0.1462, 0.2249, 0.9035], ["C", "2i", 0.1839, 0.5183, 0.4278], ["C", "2i", 0.24, 0.9179, 0.3309], ["C", "2i", 0.242, 0.4486, 0.5309], ["C", "2i", 0.3211, 0.0731, 0.3108], ["C", "2i", 0.3484, 0.6137, 0.1027], ["C", "2i", 0.385, 0.7664, 0.2013], ["H", "2i", 0.0342, 0.6756, 0.0107], ["H", "2i", 0.1226, 0.8794, 0.0605], ["H", "2i", 0.1018, 0.9047, 0.3482], ["H", "2i", 0.1298, 0.6821, 0.2374], ["H", "2i", 0.12, 0.1172, 0.5701], ["H", "2i", 0.1379, 0.1173, 0.8376], ["H", "2i", 0.2038, 0.3206, 0.8673], ["H", "2i", 0.2108, 0.0954, 0.2341], ["H", "2i", 0.253, 0.2441, 0.0026], ["H", "2i", 0.2579, 0.5175, 0.1245], ["H", "2i", 0.2771, 0.6077, -0.0008], ["H", "2i", 0.3437, 0.9037, 0.4164], ["H", "2i", 0.3665, 0.1645, 0.4043], ["H", "2i", 0.4552, 0.8656, 0.1733], ["H", "2i", 0.4539, 0.0861, 0.2861], ["H", "2i", 0.4798, 0.776, 0.301], ["H", "2i", 0.4911, 0.5989, 0.115], ["O", "2i", 0.0355, 0.5177, 0.7904], ["O", "2i", 0.1125, 0.9404, 0.6158], ["O", "2i", 0.1988, 0.2293, 0.6026], ["O", "2i", 0.2686, 0.6528, 0.437], ["N", "2i", 0.1963, 0.7807, 0.2146], ["Cl", "2i", 0.2956, 0.8525, 0.8589], ["Cl", "2i", 0.4442, 0.558, 0.6746]], "relaxed_in": "r²SCAN+rVV10", "starting_structure": "a measured one from the Crystallography Open Database"}, "values": {"filled_shells": {"C 2p": {"electrons_per_atom": 2.7, "centre_eV": -5.53, "lower_mark_eV": -9.4, "upper_mark_eV": -2.5}, "H 1s": {"electrons_per_atom": 0.7, "centre_eV": -5.7, "lower_mark_eV": -10.9, "upper_mark_eV": -3.3}, "O 2p": {"electrons_per_atom": 4.6, "centre_eV": -4.25, "lower_mark_eV": -8.2, "upper_mark_eV": -1.1}, "N 2p": {"electrons_per_atom": 3.3, "centre_eV": -7.52, "lower_mark_eV": -11.4, "upper_mark_eV": -3.7}, "Cl 3p": {"electrons_per_atom": 5.1, "centre_eV": -3.53, "lower_mark_eV": -6.7, "upper_mark_eV": -1.6}}, "shares_within_0.3_eV_of_the_valence_band_top_percent": {"C 2p": 51, "O 2p": 26, "Cl 3p": 22, "the rest": 2}, "shares_within_0.3_eV_of_the_conduction_band_bottom_percent": {"C 2p": 54, "O 2p": 43, "the rest": 2}, "shares_of_the_highest_filled_state_percent": {"C 2p": 52, "O 2p": 24, "Cl 3p": 23, "the rest": 1}, "shares_of_the_lowest_empty_state_percent": {"C 2p": 54, "O 2p": 42, "the rest": 3}}, "ground_state": {"method": "r²SCAN+rVV10", "program": "our DFT code", "energy_above_hull_meV_per_atom": 237, "magnetic_order": "none"}, "notes_on_the_results": {"notes": ["What a shell has below the lowest energy that is counted, as in the 2s bands of N, O and F, is left out, so its count can be short. That limit may run through a band here, so the marks and centres of H 1s and N 2p may depend on it.", "The remaining notes are on the crystal's structure and ground state.", "Its volume ends 5% smaller than in the measured structure from which it began. The calculation leaves out thermal and zero-point expansion.", "In our tests on crystals of molecules, so narrow a gap in r²SCAN+rVV10 was typically 25 to 40% narrower than HSE06's, which may itself be too narrow."]}, "run_times": {"this_property": ["Our DFT code, r²SCAN+rVV10 single point with density of states (72 atoms, 36 k-points, 378-point k-mesh for the density of states): 6.2 min on 16 vCPUs (Intel Xeon)."]}}